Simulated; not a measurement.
{"material": "amorphous Al₇₃Si₁₆Zr₁₁ oxide", "family": "silicate glasses and oxynitrides", "design": {"base": "Al", "second": "Zr", "second_percent": 11, "third": "Si", "third_percent": 16, "fourth": null, "fourth_percent": 0, "nitrogen": 0}, "nominal_atomic_percent": {"Al": 27.7, "O": 62.05, "Si": 6.07, "Zr": 4.17}, "method": "One cell of this glass, which learned potentials quenched from the melt and DFT then relaxed. One cell's values scatter about the glass's. Springs kept the hot anions from pairing. So fast a quench leaves more disorder than a real glass has, and the composition may really crystallise or unmix. VASP then calculated the cells in r²SCAN+rVV10 at one k-point, without spin. A learned potential proposes how the ions follow a strain or a field, and directions in which it slides are pinned. That can leave one cell's modulus a fifth too high. The moduli are Voigt's averages, an upper bound. Neighbours are counted within 1.32 times the cation's usual distance to its three nearest anions, and their means are over the cations. The mean bond length averages each kind of bond's median. The formation energy is from the elements' crystals and molecules, with no correction. The electrons' responses are plain r²SCAN's. The spectrum is of independent electrons on a finer mesh, with the empty bands raised by HSE06's shift. Tauc's line is fitted where α is 30,000 to 200,000 per cm, and no gap is given where it ends well below the cells' lowest transitions. The index is at 633 nm, from ε∞ in a finite field, with that spectrum's dispersion.", "check_against_measurements": {"summary": "Against measurements on dense films and bulk glasses of oxides and oxynitrides, this method's mean error, and its root-mean-square error in a change, were: density 1% low and 5% (45 cases); Young's modulus 18% low and 21% (29 cases); index 1% high and 3% (34 cases); dielectric constant κ 3% low and 37% (76 cases); Tauc gap 13% low and 23% (31 cases, and 1 with no value). Over amorphous materials of all sorts, they were 1% high and 2% for 50 bond lengths, and 1% high and 13% for 53 coordination numbers. No formation energy or thermal conductivity was compared.", "properties": {"density": {"bar": "met", "least_change_taken_as_resolved": "12%"}, "Young's modulus": {"bar": "missed, with an error in a change of 21% (23% among films), against a bar of 11% and 64% for predicting no change", "least_change_taken_as_resolved": "26%"}, "refractive index": {"bar": "missed, with an error in a change of 4.1% among films, against a bar of 3.5% and 19% for predicting no change", "least_change_taken_as_resolved": "7%"}, "dielectric constant κ": {"bar": "missed, with an error in a change of 37% (45% among films), against a bar of 15% and 90% for predicting no change", "least_change_taken_as_resolved": "45%"}, "Tauc gap": {"bar": "missed, with an error in a change of 23%, against a bar of 9% and 39% for predicting no change", "least_change_taken_as_resolved": "26%"}, "mean bond length": {"bar": "missed, with an error in a change of 2.7% among films, against a bar of 2% and 22% for predicting no change", "least_change_taken_as_resolved": "4%"}, "mean coordination number": {"bar": "missed, with an error in a change of 13% (15% among films), against a bar of 10% and 69% for predicting no change", "least_change_taken_as_resolved": "17%"}}}, "atoms_in_the_cell": {"Al": 28, "O": 62, "Si": 6, "Zr": 4}, "density_g_per_cm3": 3.323, "youngs_modulus_gpa": 131.259, "mean_coordination": 4.737, "mean_bond_length_angstrom": 1.83, "formation_energy_ev_per_atom": -3.215, "static_dielectric_constant": 9.579, "refractive_index": 1.703, "tauc_gap_ev": 5.677, "bulk_modulus_gpa": 91.021, "shear_modulus_gpa": 52.101, "electronic_dielectric_constant": 2.853, "hse06_gap_between_levels_at_gamma_ev": 5.879, "failures": [], "structure_from_the_learned_potential": {"cubic_cell_side_angstrom": 10.473, "positions_angstrom": {"Al": [[3.122, 3.358, 7.712], [1.86, 5.437, 4.937], [7.282, 9.907, 1.967], [2.05, 0.723, 6.369], [6.105, 3.15, 8.481], [5.95, 1.328, 0.4], [5.731, 4.297, 2.541], [9.509, 6.775, 5.942], [9.339, 1.427, 0.965], [1.483, 0.66, 2.593], [6.243, 8.459, 10.244], [9.068, 4.155, 9.483], [0.751, 5.717, 7.903], [8.812, 4.366, 1.706], [3.25, 2.742, 4.37], [3.908, 3.062, 0.142], [1.619, 8.564, 4.753], [7.205, 9.288, 4.99], [9.231, 8.268, 1.039], [0.986, 3.346, 2.762], [4.924, 4.659, 5.419], [7.184, 6.817, 4.56], [2.658, 8.577, 7.879], [1.718, 4.639, 10.196], [9.654, 9.082, 3.743], [8.617, 4.096, 4.231], [4.372, 6.927, 4.126], [6.706, 0.242, 7.803]], "O": [[10.169, 0.967, 9.938], [3.312, 8.378, 4.341], [7.142, 4.288, 9.375], [1.763, 3.819, 4.352], [2.265, 7.213, 1.059], [2.338, 1.738, 7.791], [3.742, 10.24, 2.629], [0.932, 9.811, 3.669], [1.273, 7.499, 8.26], [8.779, 2.798, 5.307], [10.223, 7.219, 1.99], [9.192, 9.769, 2.093], [10.41, 8.046, 5.087], [1.731, 10.466, 0.998], [4.764, 3.538, 3.867], [7.596, 1.06, 1.182], [7.487, 4.005, 2.823], [6.548, 6.819, 9.386], [5.384, 2.948, 1.156], [3.789, 3.425, 6.122], [6.388, 1.484, 9.089], [8.833, 10.132, 5.069], [2.166, 4.711, 8.29], [4.444, 3.375, 8.892], [2.126, 9.408, 6.385], [6.714, 2.914, 6.889], [6.427, 10.18, 3.532], [3.454, 5.064, 0.209], [2.099, 2.92, 10.395], [4.175, 7.859, 7.602], [5.849, 5.49, 1.094], [6.12, 10.213, 6.185], [9.514, 6.754, 7.756], [5.817, 5.531, 6.727], [7.474, 8.318, 1.011], [4.013, 1.201, 0.026], [0.121, 5.09, 9.493], [2.613, 9.722, 9.197], [6.58, 9.199, 8.662], [0.075, 1.785, 2.259], [5.914, 5.663, 4.072], [3.541, 5.845, 5.252], [5.673, 8.023, 4.816], [8.418, 5.607, 0.495], [8.049, 8.136, 3.707], [9.901, 9.384, 7.509], [8.506, 5.668, 4.976], [4.046, 6.258, 2.551], [8.375, 0.973, 7.227], [9.917, 4.252, 3.071], [9.161, 3.175, 0.481], [9.822, 8.391, 9.922], [2.432, 2.161, 2.817], [3.26, 1.045, 5.109], [7.719, 7.768, 6.135], [1.536, 6.618, 3.661], [4.561, 7.801, 0.304], [5.742, 10.004, 0.727], [9.174, 3.434, 7.895], [0.355, 0.998, 6.152], [1.232, 4.895, 1.555], [0.608, 5.706, 6.142]], "Si": [[10.179, 8.095, 8.437], [9.574, 0.092, 6.453], [3.82, 6.472, 0.993], [8.304, 2.649, 6.808], [6.894, 5.586, 10.372], [1.177, 6.494, 2.083]], "Zr": [[3.621, 9.748, 0.696], [6.015, 7.355, 7.372], [1.586, 1.034, 9.693], [4.551, 9.999, 4.407]]}}, "structure_relaxed_by_dft": {"cubic_cell_side_angstrom": 10.446, "positions_angstrom": {"Al": [[3.105, 3.344, 7.699], [1.857, 5.411, 4.934], [7.262, 9.887, 1.959], [2.038, 0.721, 6.347], [6.075, 3.143, 8.472], [5.919, 1.326, 0.418], [5.714, 4.288, 2.542], [9.478, 6.766, 5.921], [9.33, 1.393, 0.999], [1.6, 0.639, 2.585], [6.23, 8.441, 10.214], [9.041, 4.122, 9.466], [0.732, 5.695, 7.887], [8.802, 4.347, 1.704], [3.257, 2.742, 4.36], [3.878, 3.049, 0.163], [1.61, 8.523, 4.726], [7.18, 9.277, 4.965], [9.219, 8.264, 1.038], [1.001, 3.324, 2.748], [4.927, 4.635, 5.423], [7.17, 6.812, 4.523], [2.655, 8.548, 7.852], [1.705, 4.631, 10.172], [9.64, 9.082, 3.721], [8.597, 4.085, 4.216], [4.368, 6.899, 4.126], [6.676, 0.252, 7.784]], "O": [[10.119, 0.952, 9.91], [3.312, 8.345, 4.342], [7.119, 4.266, 9.372], [1.758, 3.794, 4.35], [2.29, 7.201, 1.055], [2.331, 1.726, 7.769], [3.62, 10.229, 2.632], [0.943, 9.783, 3.648], [1.266, 7.476, 8.229], [8.741, 2.781, 5.285], [10.222, 7.24, 1.999], [9.173, 9.778, 2.073], [10.371, 8.034, 5.066], [1.708, 10.411, 0.97], [4.779, 3.523, 3.876], [7.566, 1.068, 1.191], [7.468, 4.007, 2.811], [6.549, 6.805, 9.357], [5.366, 2.956, 1.166], [3.783, 3.407, 6.114], [6.361, 1.479, 9.076], [8.802, 10.122, 5.04], [2.15, 4.698, 8.272], [4.418, 3.358, 8.883], [2.117, 9.382, 6.366], [6.671, 2.895, 6.873], [6.384, 10.165, 3.507], [3.442, 5.034, 0.208], [2.071, 2.91, 10.368], [4.165, 7.816, 7.572], [5.797, 5.505, 1.089], [6.09, 10.193, 6.168], [9.473, 6.732, 7.737], [5.834, 5.507, 6.715], [7.467, 8.307, 0.998], [3.997, 1.194, 0.053], [0.104, 5.076, 9.477], [2.633, 9.692, 9.165], [6.555, 9.179, 8.635], [0.13, 1.759, 2.26], [5.898, 5.66, 4.058], [3.537, 5.817, 5.252], [5.668, 8.011, 4.793], [8.389, 5.597, 0.518], [8.025, 8.141, 3.668], [9.868, 9.365, 7.48], [8.487, 5.661, 4.949], [4.019, 6.227, 2.56], [8.341, 0.971, 7.209], [9.903, 4.224, 3.065], [9.146, 3.151, 0.491], [9.803, 8.373, 9.895], [2.488, 2.195, 2.77], [3.237, 1.05, 5.085], [7.71, 7.759, 6.1], [1.542, 6.609, 3.67], [4.57, 7.769, 0.295], [5.715, 9.97, 0.744], [9.142, 3.432, 7.868], [0.351, 1.011, 6.126], [1.236, 4.893, 1.556], [0.598, 5.69, 6.125]], "Si": [[10.146, 8.076, 8.407], [9.544, 0.102, 6.426], [3.856, 6.429, 0.989], [8.265, 2.64, 6.787], [6.874, 5.577, 10.353], [1.197, 6.491, 2.083]], "Zr": [[3.595, 9.691, 0.676], [6.017, 7.341, 7.349], [1.565, 1.029, 9.669], [4.526, 9.975, 4.392]]}}, "run_times": ["melt and quench on the learned potential PET-MAD-S 1.6, 6 runs (100 to 103 atoms): 4,053 to 4,191 s each on 4 vCPUs (AMD EPYC).", "r²SCAN+rVV10 relaxation in VASP, 6 runs (100 to 103 atoms): 223 to 374 s each on 16 vCPUs (AMD EPYC, Intel Xeon).", "r²SCAN response to a field in VASP, 4 runs (100 to 103 atoms): 814 to 1,077 s each on 16 vCPUs (AMD EPYC, Intel Xeon).", "r²SCAN+rVV10 force constants in VASP, 4 runs (100 to 103 atoms): 515 to 651 s each on 16 vCPUs (AMD EPYC).", "r²SCAN+rVV10 elastic constants in VASP, 6 runs (100 to 103 atoms): 518 to 1,221 s each on 16 vCPUs (AMD EPYC, Intel Xeon).", "HSE06 levels in VASP, 4 runs (100 to 103 atoms): 98 to 170 s each on 16 vCPUs (AMD EPYC).", "r²SCAN optical spectrum in VASP, 4 runs (100 to 103 atoms): 366 to 879 s each on 16 vCPUs (AMD EPYC, Intel Xeon)."]}